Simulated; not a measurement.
{"material": "GaN with Sb on 25% of the cation sites, stress-free", "series": ["GaN with 12 X on cation sites, in a cell of 48 formula units, stress-free: the element X changes", "GaN with n Sb on cation sites, in a cell of 48 formula units, stress-free: the number n changes"], "method": "Plane-wave PAW DFT in our DFT code, with static nuclei, in a neutral periodic cell of 48 formula units, Ga36Sb12N48. Structures were searched with the learned potential PET-MAD, which also proposed the steps, and relaxed on r²SCAN+rVV10's forces at the k-point (¼, ¼, ¼). Values in r²SCAN, PBEsol and LDA are each relaxed again in that functional, on its own lattice, and HSE06's are single points on the r²SCAN+rVV10 structures. Energies, gaps and charges are taken on four k-points that include Γ, after a search for lower electronic states, which also tries spin in the main method, and in the others if the gap is narrow. A gap is between the last filled and the first empty level there, a defect's included. The smooth cutoff is centred at 570 eV, or 510 eV in HSE06. The cell's size and c/a are free, and it keeps its hexagonal or cubic shape. The cations are in one fixed quasi-random arrangement. Coordinations are Hoppe's effective ones, with their weighted bond lengths. The layered structure is the wurtzite's own cell, relaxed with each column's mean buckling held at zero, so it needn't be a minimum. Rock salt and zinc blende have a quasi-random arrangement of their own. Two cells' levels are lined up by the mean electrostatic potential at their N atoms. There is no vibrational, surface or interface energy.", "known_errors": ["The checks against measurements give mean differences, for r²SCAN+rVV10 unless another method is named. Our marks were set beforehand. A value's is in brackets, and changes between compositions or stresses have to be within 50% of their size, with 80% going the right way.", "The lattice constant a, against AlScN and GaScN films: 0.8% off on 13 values (mark 1%); the changes are 31% off; 9 of 9 go the right way. This met our marks.", "The ratio c/a, against AlScN, AlBN, GaScN and ZnMgO films: 0.9% off on 20 values (mark 1.5%); the changes are 33% off; 12 of 12 go the right way. This met our marks.", "The HSE06 gap, against AlScN, AlBN, AlYN and ZnMgO films: 12% off on 13 values (mark 10%); the changes are 39% off; 7 of 8 go the right way. This missed our marks.", "The dopant's share past which rock salt is lower than wurtzite, against where it first appears in films: 33% off on 4 values (mark 25%). This missed our marks. It's 49% against 35 to 40% in AlScN, 37% against 58% in ZnMgO, and 19% against 30% in AlCrN.", "Other dopants weren't checked, nor the effects of vacancies or strain.", "VASP's r²SCAN+rVV10 differs by 1% on 7 energies (of 339 meV per formula unit on average).", "In undoped crystals, on 33 energies (of 350 meV per formula unit on average), the differences from the RPA are 3% for r²SCAN+rVV10, 5% for r²SCAN, 9% for PBEsol, 6% for LDA and 4% for HSE06.", "A doped cell's stress-free phases are searched twice, the second time harder. So a lower form may remain.", "Another quasi-random arrangement of the dopants changed 36 energies between phases by 5% on average, and 27 meV per formula unit at most."], "energy_over_the_wurtzite_phase_meV_per_formula_unit": {"zinc blende": {"r²SCAN+rVV10": 33.8, "r²SCAN": 32.8, "PBEsol": 31.8, "LDA": 31.9, "HSE06": 38.2, "methods_agree_on_the_sign": "yes"}}, "lowest_of_these": {"r²SCAN+rVV10": "wurtzite", "r²SCAN": "wurtzite", "PBEsol": "wurtzite", "LDA": "wurtzite", "HSE06": "wurtzite"}, "changes": {"from": "GaN, stress-free", "the zinc blende phase's energy over the wurtzite phase's, in meV per formula unit": {"r²SCAN+rVV10": 20.1, "r²SCAN": 18.8, "PBEsol": 20.2, "LDA": 21.1, "HSE06": 19.3, "methods_agree_on_the_sign": "yes"}, "the wurtzite phase's gap, in eV": {"r²SCAN+rVV10": -1.62, "r²SCAN": -1.61, "PBEsol": -1.37, "LDA": -1.54, "HSE06": -2.06, "methods_agree_on_the_sign": "yes"}, "the wurtzite phase's last filled and first empty levels, in eV": {"HSE06": [2.05, -0.01]}}, "phases": {"wurtzite": {"search": "PET-MAD relaxed 75 starts, of which 75 kept this phase, and r²SCAN+rVV10 refined 5.", "r²SCAN+rVV10": {"a_A": 3.311, "c_A": 5.298, "c_over_a": 1.6, "mean_u": 0.3782, "least_and_most_buckling_of_a_column_A": [0.05, 0.95], "volume_per_cation_site_A3": 25.15, "by_element": {"Ga": {"coordination": 4.0, "bond_A": 1.965, "bader_charge_e": 1.65}, "Sb": {"coordination": 3.2, "bond_A": 2.13, "bader_charge_e": 1.51}, "N": {"coordination": 3.7, "bond_A": 1.989, "bader_charge_e": -1.61}}}, "r²SCAN": {"a_A": 3.322, "c_A": 5.307}, "PBEsol": {"a_A": 3.312, "c_A": 5.312}, "LDA": {"a_A": 3.282, "c_A": 5.266}, "gap_eV": {"r²SCAN+rVV10": 0.75, "r²SCAN": 0.75, "PBEsol": 0.52, "LDA": 0.59, "HSE06": 1.2}}, "layered hexagonal (held flat)": {"not_found": "In r²SCAN+rVV10 it distorted past our own limit of 0.40 Å rms. It ended 0.53 Å rms from that lattice's sites. That end lies at +420.2 meV per formula unit from the wurtzite phase."}, "rock salt": {"search": "PET-MAD relaxed 27 starts, of which 0 kept this phase, and r²SCAN+rVV10 refined 2.", "not_found": "In r²SCAN+rVV10 it distorted past our own limit of 0.40 Å rms. It ended 0.99 Å rms from that lattice's sites. That end lies at +354.0 meV per formula unit from the wurtzite phase."}, "zinc blende": {"search": "PET-MAD relaxed 67 starts, of which 67 kept this phase, and r²SCAN+rVV10 refined 6.", "r²SCAN+rVV10": {"a_A": 4.657, "volume_per_cation_site_A3": 25.25, "by_element": {"Ga": {"coordination": 3.9, "bond_A": 1.963, "bader_charge_e": 1.64}, "Sb": {"coordination": 3.2, "bond_A": 2.142, "bader_charge_e": 1.5}, "N": {"coordination": 3.6, "bond_A": 1.985, "bader_charge_e": -1.6}}}, "r²SCAN": {"a_A": 4.67}, "PBEsol": {"a_A": 4.663}, "LDA": {"a_A": 4.621}, "gap_eV": {"r²SCAN+rVV10": 0.73, "r²SCAN": 0.75, "PBEsol": 0.5, "LDA": 0.55, "HSE06": 1.14}, "last_filled_and_first_empty_levels'_shifts_from_the_wurtzite_phase_eV": {"HSE06": [-0.01, -0.07]}}}, "r²SCAN+rVV10_structure_of_the_wurtzite_phase": {"cell_A": [[9.933, 0.0, 0.0], [0.0, 11.47, 0.0], [0.0, 0.0, 10.595]], "fractional_positions": {"Ga": "0.9909 0.0088 0.9993; 0.1551 0.2513 0.0146; 0.9918 0.1665 0.2557; 0.1725 0.4212 0.2450; 0.9817 0.0134 0.5069; 0.1571 0.2535 0.4971; 0.9984 0.1765 0.7507; 0.1551 0.4201 0.7466; 0.0211 0.5049 0.9942; 0.0016 0.6715 0.2504; 0.1481 0.9383 0.2530; 0.9982 0.5035 0.5091; 0.1408 0.7693 0.4916; 0.9862 0.6718 0.7433; 0.1469 0.9207 0.7341; 0.3200 0.1702 0.2366; 0.5125 0.3931 0.2537; 0.5024 0.2375 0.4996; 0.3466 0.4750 0.0111; 0.5174 0.7197 0.9892; 0.5015 0.9233 0.2439; 0.5071 0.7580 0.4905; 0.5068 0.9077 0.7282; 0.8472 0.2491 0.9998; 0.6730 0.1533 0.2555; 0.6797 0.0036 0.5010; 0.8301 0.2507 0.5115; 0.6788 0.1592 0.7462; 0.8354 0.4181 0.7574; 0.6989 0.4884 0.0132; 0.8391 0.7495 0.0026; 0.8388 0.9148 0.2560; 0.6646 0.4964 0.5181; 0.8341 0.7523 0.5069; 0.6660 0.6833 0.7673; 0.8323 0.9175 0.7527", "Sb": "0.1716 0.7516 0.9946; 0.3405 0.9871 0.9764; 0.5002 0.2250 0.9945; 0.3298 0.9857 0.4637; 0.3480 0.1578 0.7675; 0.4938 0.4386 0.7804; 0.3176 0.6940 0.2472; 0.3313 0.5133 0.4808; 0.3223 0.6880 0.7544; 0.6447 0.9856 0.9924; 0.8628 0.4038 0.2638; 0.6594 0.6574 0.2518", "N": "0.9889 0.0090 0.1858; 0.1403 0.2605 0.2029; 0.9884 0.1724 0.4405; 0.1574 0.4189 0.4343; 0.9878 0.0130 0.6908; 0.1373 0.2688 0.6740; 0.0044 0.1686 0.9375; 0.1770 0.4109 0.9335; 0.0661 0.5395 0.1633; 0.1371 0.7842 0.1924; 0.9930 0.6647 0.4358; 0.1301 0.9340 0.4382; 0.9888 0.5072 0.6937; 0.1238 0.7664 0.6674; 0.9962 0.6701 0.9301; 0.1317 0.9176 0.9208; 0.3290 0.0006 0.2676; 0.5138 0.2304 0.1957; 0.3267 0.1757 0.4407; 0.5107 0.4027 0.4466; 0.3310 0.9776 0.6626; 0.5159 0.2132 0.6750; 0.2948 0.1439 0.0533; 0.5434 0.3991 0.9698; 0.3514 0.4455 0.1832; 0.4553 0.7887 0.1458; 0.3251 0.7772 0.4239; 0.5296 0.9214 0.4339; 0.2841 0.5293 0.6668; 0.5034 0.7382 0.6667; 0.4241 0.5909 0.8981; 0.5768 0.8404 0.8787; 0.6763 0.9900 0.1953; 0.8262 0.2359 0.1874; 0.6745 0.1648 0.4391; 0.8273 0.4162 0.4622; 0.6749 0.9964 0.6848; 0.8303 0.2548 0.6948; 0.6992 0.1622 0.9330; 0.8579 0.4130 0.9459; 0.6852 0.4773 0.2031; 0.8370 0.7493 0.1925; 0.6735 0.6608 0.4501; 0.8355 0.9140 0.4412; 0.6731 0.5103 0.7050; 0.8252 0.7556 0.6921; 0.6949 0.6469 0.9579; 0.8347 0.9163 0.9441"}}, "run_times": ["one phase's search with PET-MAD, and its r²SCAN+rVV10 relaxations in our DFT code, 6 runs (96 atoms): 389 to 2,272 s each on 8 vCPUs (AMD EPYC, Intel Xeon).", "one route's r²SCAN+rVV10 relaxations and elastic bands in our DFT code, with starts and steps from PET-MAD (96 atoms): 13,270 s on 8 vCPUs (Intel Xeon).", "r²SCAN+rVV10 single points in our DFT code, with a search for lower electronic states and Bader charges (96 atoms): 1,261 s on 8 vCPUs (Intel Xeon).", "the phases, bands and saddle relaxed again in r²SCAN, in our DFT code, with steps from PET-MAD (96 atoms): 6,071 s on 8 vCPUs (Intel Xeon).", "r²SCAN single points in our DFT code, with a search for lower electronic states (96 atoms): 677 s on 8 vCPUs (Intel Xeon).", "the phases, bands and saddle relaxed again in PBEsol, in our DFT code, with steps from PET-MAD (96 atoms): 8,927 s on 8 vCPUs (Intel Xeon).", "PBEsol single points in our DFT code, with a search for lower electronic states (96 atoms): 1,501 s on 8 vCPUs (Intel Xeon).", "the phases, bands and saddle relaxed again in LDA, in our DFT code, with steps from PET-MAD (96 atoms): 3,809 s on 8 vCPUs (Intel Xeon).", "LDA single points in our DFT code, with a search for lower electronic states (96 atoms): 333 s on 8 vCPUs (AMD EPYC).", "HSE06 single points in our DFT code, with a search for lower electronic states (96 atoms): 6,745 s on 16 vCPUs (Intel Xeon).", "HSE06 single points in our DFT code, with a search for lower electronic states (96 atoms): 31 s on one H100."]}